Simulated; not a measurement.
{"formula": "Ti3Pt4Cu", "space_group": "Pmma", "property": "Bader charges", "method": {"name": "r²SCAN, with Bader's analysis of the density", "program": "our DFT code", "known_error": "In our tests on over 100 crystals, our DFT code's and VASP's mean charges of an element differed by 0.01 e in the median, and by about 0.3 e at most, in perchlorates, where our DFT code's match a calculation with all the electrons."}, "notes": ["Sites are numbered by element in the order of the structure's list, and are given only where an element's atoms differ by 0.05 e or more.", "A Bader charge is not an oxidation state: in a salt it's usually smaller, and in an alloy it also counts how the atoms share the space.", "Our own script averages the atoms' charges, and gives any maximum of the density on a bond between two like atoms of a non-metal or metalloid to those atoms.", "Electrons between the atoms, as in an electride, count as an atom's unless the density has a maximum there.", "The values leave out spin–orbit coupling.", "The remaining notes are on the crystal's structure and ground state.", "r²SCAN can give a metal moments that are too large, or that the real one lacks, and can choose the wrong order."], "structure": {"cell": {"a": 9.047, "b": 5.557, "c": 4.733}, "sites": [["Ti", "2a", 0, 0, 0], ["Ti", "2e", 0.25, 0, 0.3812], ["Ti", "2f", 0.25, 0.5, 0.3528], ["Pt", "4h", 0, 0.2529, 0.5], ["Pt", "4k", 0.25, 0.2527, 0.8726], ["Cu", "2b", 0, 0.5, 0]], "relaxed_in": "r²SCAN", "starting_structure": "a calculated one from the Alexandria database"}, "values": {"mean_charges_e": {"Ti": 1.48, "Pt": -1.15, "Cu": 0.17}, "charges_of_unlike_sites_e": {"Ti1": 1.56, "Ti2": 1.42, "Ti3": 1.48}, "mean_basin_volumes_Å3": {"Ti": 9.4, "Pt": 19.8, "Cu": 11.3}}, "ground_state": {"method": "r²SCAN", "program": "our DFT code", "energy_above_hull_meV_per_atom": 44, "magnetic_order": "antiferromagnetic"}, "run_times": {"this_property": ["Our DFT code, r²SCAN single point with Bader charges (32 atoms, 192 k-points, spin-polarised): 86 s on 16 vCPUs (AMD EPYC)."]}}